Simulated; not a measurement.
{"formula": "U2Ir3Si5", "space_group": "Ibam", "property": "orbital make-up of the electronic states", "method": {"name": "r²SCAN, with Löwdin's projections of the states", "program": "our DFT code", "known_error": "In our tests on 61 crystals, our DFT code and VASP agreed within 0.05 eV on a centre and 1 point on a share nine times in ten, but another choice of orbitals often changes a share by 10 to 60% of itself, and typically moves a centre by 0.1 eV, or by 0.3 for an early metal's d and 0.7 for a metal's p."}, "notes": ["Our DFT code projects the states on free atoms' orbitals, made orthogonal by Löwdin's method, and our own script averages over energy, so counts and shares are approximate.", "A shell's centre is the mean energy of the middle 80% of its filled states, over all its element's atoms, and its marks are the means around their 10% and 90% points. Its count includes its share of the bonds, so a formally empty shell has one too.", "Energies are from the Fermi level, and states are counted down to −12 eV, or −17 for U 6d and Si 3p. A shell may have gaps between its marks, so its centre is a mean and needn't be a level. Weight in a distant band can pull a mark far out, and the centre too.", "In reality the 5f states of U are much changed by spin–orbit coupling and by correlation, which are left out, so their figures are only a rough guide.", "Densities of states are of both spins, and are converged to about 5%, except beside narrow peaks and in dips. Those at the Fermi level are averaged over about 0.1 eV, so beside a steep edge they take in its tail.", "The rest of the states lies in shells that aren't named, such as most elements' outer s, or in no orbital, as between the atoms. Most metals' empty p shells aren't projected on, so their neighbours' counts and shares take in part of that weight.", "The d shell of U is wide enough to take in part of the neighbours' states, so its weight in the filled states and at the Fermi level can be too high.", "These states are calculated without spin–orbit coupling, which would split Ir 5d.", "The remaining notes are on the crystal's structure and ground state.", "A partly filled 5f shell has several states in r²SCAN, and a calculation can end in one that is up to 0.1 eV per atom above the lowest, with another gap and another ranking of the magnetic orders. In our tests, r²SCAN's volumes for metals with moments on uranium ran from 4% too small to 7% too large.", "DFT can miss strong correlation in the 5f bands of uranium, so the real states at the Fermi level may be quite different.", "r²SCAN can give a metal moments that are too large, or that the real one lacks, and can choose the wrong order."], "caution": "The crystal's structure or ground state is in some doubt; see the notes after the results.", "structure": {"cell": {"a": 9.923, "b": 11.421, "c": 5.923}, "sites": [["U", "8j", 0.2264, 0.3678, 0], ["Ir", "4a", 0, 0, 0.25], ["Ir", "8j", 0.1139, 0.6403, 0], ["Si", "4b", 0.5, 0, 0.25], ["Si", "8g", 0, 0.2265, 0.25], ["Si", "8j", 0.1532, 0.1065, 0]], "relaxed_in": "r²SCAN", "starting_structure": "a calculated one from the Open Quantum Materials Database"}, "values": {"filled_shells": {"U 6d": {"electrons_per_atom": 2.8, "centre_eV": -3.61, "lower_mark_eV": -9.1, "upper_mark_eV": -0.7}, "U 5f": {"electrons_per_atom": 3.0, "centre_eV": -0.69, "lower_mark_eV": -2.8, "upper_mark_eV": -0.1}, "Ir 5d": {"electrons_per_atom": 8.0, "centre_eV": -3.82, "lower_mark_eV": -6.3, "upper_mark_eV": -1.7}, "Si 3p": {"electrons_per_atom": 2.6, "centre_eV": -4.27, "lower_mark_eV": -8.2, "upper_mark_eV": -1.1}}, "states_at_the_fermi_level_per_eV_per_atom": 0.53, "mean_states_per_eV_per_atom_in_ranges_from_the_fermi_level": {"−1.5 to 0 eV": 0.73, "−0.3 to 0 eV": 0.83, "0 to 0.3 eV": 0.38, "0 to 1.5 eV": 0.76}, "shares_at_the_fermi_level_percent": {"U 5f": 55, "U 6d": 13, "Ir 5d": 13, "Si 3p": 13, "the rest": 7}, "states_at_the_fermi_level_per_eV_per_atom_of_its_element": {"U 6d": 0.34, "U 5f": 1.45, "Ir 5d": 0.22, "Si 3p": 0.13}}, "ground_state": {"method": "r²SCAN", "program": "our DFT code", "energy_above_hull_meV_per_atom": 0, "magnetic_order": "antiferromagnetic"}, "notes_on_the_results": {"notes": ["Within 1.5 eV of the Fermi level the density of states, per eV and atom and averaged over about 0.1 eV, is highest (1.41) at the upper end of that range. Within 1.5 eV of the Fermi level it is lowest (0.38) at +0.15 eV.", "The remaining notes are on the crystal's structure and ground state.", "The ground state's moments on uranium are the spins alone, without the orbital moments that spin–orbit coupling brings. The real moments on uranium, and their order, may be quite different, and in many such metals they vanish.", "Against the structure on which the magnetic orders were first compared, the lowest one's relaxation strains the crystal by up to 1.3% and shifts atoms by up to 0.06 Å.", "Spin–orbit coupling takes the ground state's density of states at the Fermi level from 0.53 to 0.64 per eV per atom."]}, "run_times": {"this_property": ["Our DFT code, r²SCAN single point with density of states, with its SCF unconverged (20 atoms, 7×7×7 k-mesh, 13×13×13 k-mesh for the density of states, spin-polarised): 9.2 min on 16 vCPUs (AMD EPYC).", "Our DFT code, r²SCAN single point with density of states (20 atoms, 7×7×7 k-mesh, 13×13×13 k-mesh for the density of states, spin-polarised): 9.2 min on 32 vCPUs (AMD EPYC).", "Together these used 7.4 vCPU-hours."]}}